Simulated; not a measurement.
{"formula": "Cs6SrI8", "space_group": "R-3", "property": "relaxed structure and formation energy", "method": {"name": "r²SCAN+rVV10", "program": "our DFT code"}, "notes": ["A learned potential took the relaxation's first steps, and DFT finished it. No distortion of lower symmetry was looked for, except any that an order of spins or orbitals brings, so the crystal may be unstable against one.", "The values with spin–orbit coupling rest on a further run, with no atom moved. All the others leave it out. In our tests on six compounds, our DFT code and VASP differed by 0.01 eV per atom on average in the coupling's effect on the formation energy.", "The hull is built from a list of measured and predicted phases of these elements, in the same method. Most of those were relaxed by a learned potential and then loosely by DFT, which in a few left the potential's cell as it was.", "A label such as I1 counts that element's sites, in the structure's order.", "The formation energy is relative to bcc Cs, fcc Sr (ferromagnetic in r²SCAN+rVV10, unlike the real metal; the moments lower that metal by about 8 meV per Sr atom) and solid I₂.", "Our list of phases has no other structure of this formula, so none was compared.", "The gap of a halide in r²SCAN+rVV10 is typically 25 to 35% too narrow, by our tests.", "With spin–orbit coupling a gap in r²SCAN+rVV10 is usually too narrow, so it needn't be nearer the real one than the gap without."], "structure": {"cell": {"a": 11.078, "c": 22.136}, "sites": [["Cs", "18f", 0.0157, 0.4068, 0.9199], ["Sr", "3a", 0, 0, 0], ["I", "6c", 0, 0, 0.3436], ["I", "18f", 0.0075, 0.2488, 0.0834]], "relaxed_in": "r²SCAN+rVV10", "before_relaxation": {"source": "a calculated one from the Alexandria database", "space_group": "R-3", "cell": {"a": 11.323, "c": 22.739}, "sites": [["Cs", "18f", 0.0184, 0.4055, 0.9197], ["Sr", "3a", 0, 0, 0], ["I", "6c", 0, 0, 0.343], ["I", "18f", 0.01, 0.2466, 0.0829]]}}, "values": {"formation_energy_eV_per_atom": -1.807, "energy_above_hull_meV_per_atom": 31, "cohesive_energy_eV_per_atom": 3.02, "band_gap_eV": 4.28, "gap_is_direct": false, "least_direct_gap_eV": 4.29, "density_g_per_cm3": 4.02, "volume_Å3_per_atom": 52.28, "magnetic_order": "none", "formation_energy_with_spin_orbit_eV_per_atom": -1.793, "band_gap_with_spin_orbit_eV": 3.96, "least_direct_gap_with_spin_orbit_eV": 3.98, "dimensions_of_bonding": 3, "is_polar": false, "nearest_neighbours_Å": {"Sr–I": 3.28, "Cs–I": 3.81}, "neighbours": {"Cs": "7 I at 3.81 to 4.00 Å", "Sr": "6 I at 3.28 Å [SrI₆ octahedron]", "I1": "6 Cs (3 at 3.81 and 3 at 3.85 Å)", "I2": "1 Sr at 3.28 Å and 5 Cs at 3.82 to 4.00 Å"}, "lowest_mixture_of_other_formulas": [{"formula": "CsI", "space_group": "Pm-3m", "share_of_atoms": 0.733, "formation_energy_eV_per_atom": -1.802, "structure_is_from": "the Materials Project"}, {"formula": "CsSr2I5", "space_group": "P2_1/c", "share_of_atoms": 0.267, "formation_energy_eV_per_atom": -1.937, "structure_is_from": "the Materials Project"}], "energy_above_that_mixture_meV_per_atom": 31}, "notes_on_the_results": {"notes": ["The relaxed crystal is itself among the listed phases, one from Alexandria.", "No moments survive from a start with parallel spins.", "The band gap is indirect, from the zone-boundary point k = (0, 0, 1.5) to Γ. The least direct gap lies at Γ. Here k is in the reciprocal axes of the conventional cell."], "on_the_method": {"known_error": "On compounds with a large volume per atom in our tests, it missed measured formation enthalpies by 0.06 eV per atom and volumes by 1.7% on average. Its competing phases and elements may have used any of our builds. Put on one zero, their energies agreed within 0.13 meV per atom in nine of ten, but about one magnetic run in fifty ended in another state."}}, "run_times": {"relaxation_and_ground_state": ["The learned potential PET-MAD, first guess at the structure, which DFT may not use (15 atoms): 15 s on 4 vCPUs (AMD EPYC).", "Our DFT code, r²SCAN+rVV10 single point, 2 runs (15 atoms): 6 s (9 k-points) and 18 s (16 k-points, spin-polarised) on 4 vCPUs (AMD EPYC).", "Our DFT code, r²SCAN+rVV10 relaxation, 2 runs (15 atoms): 14 s (16 k-points, 5 steps) and 15 s (4×4×4 k-mesh, 2 steps) on 16 vCPUs.", "Our DFT code, r²SCAN+rVV10 single point with band energies, 2 runs (15 atoms, 16 k-points): 6 s (bands at 13 k-points) and 18 s (bands at 28 k-points) on 16 vCPUs.", "Our DFT code, r²SCAN+rVV10+SOC single point with band energies, 2 runs (15 atoms, 9 k-points): 16 s (with a search for the band edges over many further k-points) and 23 s (bands at 10 k-points) on 16 vCPUs (Intel Xeon).", "Together these used 27 vCPU-minutes."]}}